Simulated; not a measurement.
{"material": "Fm-3m LaS(100) on R3m NiS(11-20)", "family": "joints between two conductors", "design": {"substrate": "NiS", "film": "LaS", "fit": 1}, "method": "One abrupt interface between two stoichiometric slabs in vacuum, at 0 K, with the film strained to the substrate. Indices are on the axes of each space group's standard setting. Each crystal was relaxed beforehand in r²SCAN+rVV10 in VASP. The learned potential PET-MAD ranked its faces and endings, and with D3 chose the arrangement, and but for magnetic metals and some other magnets set the film's thinning and inner displacements and each slab's far face, which DFT holds as they are. r²SCAN+rVV10 in our DFT code (PAW, 480 eV, dipole correction) relaxed up to 6 Å on each side of the interface, and the same atoms of each slab alone, for up to three pairs of endings. The values are those of the pair with the highest work of separation less the cost of its two cuts, which is the potential's less what the bare slabs gain in DFT.", "check_against_measurements": {"summary": "The works were compared with published values for 30 pairs. The 6 pairs of solid elements, whose values rest on estimated surface energies, were 0.27 J/m² off (root mean square), but the 24 of a metal on a carbide, nitride or boride, mostly measured as liquid drops and then raised by 28% (the median by which the solid metals' calculated surface energies exceed their liquids' measured surface tensions), were 1.3 J/m² too high on average, and their differences hardly beat predicting none (1.15 against 1.26 J/m²). The work functions of 41 faces, nearly all of elements, were 0.31 eV off, and 0.11 eV too low on average. Works between other compounds, and the distance, are unchecked. About a fifth of the library was added after this comparison: most of its magnets, ordered alloys and semimetals, every crystal of over 24 atoms, and those with Pr, Nd or a noble gas.", "properties": {"work of separation": {"bar": "missed, with an error in a change of 1.18 J/m², against a bar of 0.45 and 1.44 for predicting no change", "least_change_taken_as_resolved": "1.45 J/m²"}, "contact potential": {"bar": "missed, with an error in a change of 0.41 eV, against a bar of 0.30 and 0.82 for predicting no change", "least_change_taken_as_resolved": "0.45 eV"}}}, "warnings": ["Nothing tests how far the two crystals would react in time, or whether this interface could be grown. Other faces, endings or oxygen contents can give very different values."], "caution": "Some of these results are doubtful; see the notes after them.", "substrate": {"formula": "NiS", "space_group": "R3m", "lattice_lengths_A": [9.471, 9.471, 3.118], "face": "(11-20)", "cells_in_the_ending": 1, "outer_planes_before_relaxing": "Ni, S at 0.3 Å, S at 1.9 Å, Ni at 2.2 Å", "on_the_relaxed_bare_face": "each element's outermost atom lies at a depth of 0.0 Å for S and 0.9 Å for Ni", "bare_work_function_eV": 5.66}, "film": {"formula": "LaS", "space_group": "Fm-3m", "lattice_lengths_A": [5.866, 5.866, 5.866], "face": "(100)", "cells_in_the_ending": 1, "outer_planes_before_relaxing": "LaS, LaS at 2.9 Å", "on_the_relaxed_bare_face": "each element's outermost atom lies at a depth of 0.0 Å for S and 0.2 Å for La", "note": "The lattice lengths are the unstrained crystal's, and the bare levels the strained film's.", "bare_work_function_eV": 2.0}, "fit": "3 cells of LaS(100) on 3 of NiS(11-20), with [001] along [1-102], in 51.1 Å² and 78 atoms; the film is strained by +1.8% and −2.7% in the plane and +0.3% along its normal", "values": {"work_of_separation_J_per_m2": 2.15, "shortest_distance_across_A": 2.76, "contact_potential_eV": -3.66}, "standard_errors": {}, "definitions": {"work_of_separation_J_per_m2": "The energy to part the interface into two relaxed slabs, with the film still strained.", "shortest_distance_across_A": "The shortest distance between an atom of the substrate and one of the film.", "contact_potential_eV": "The film's work function less the substrate's, on the bare faces that join."}, "search": ["the learned potential PET-MAD, with D3's dispersion, relaxed 30 placings of 3 pairs of endings, and has a work of separation of 2.09 J/m² for this one", "NiS ends, before relaxing and in one cell of its face, in Ni, S at 0.3 Å, S at 1.9 Å, Ni at 2.2 Å", "LaS ends, before relaxing and in one cell of its face, in LaS, LaS at 2.9 Å"], "other_endings": ["in the same DFT with NiS ending in NiS, Ni at 1.2 Å, S at 1.6 Å, which ranks 0.28 J/m² behind: contact potential −3.36 eV and work of separation 1.93 J/m², with a bare work function of 5.36 eV for NiS and La–S nearest across (its joined cell's furthest atom, of Ni, moved 1.10 Å)", "in the same DFT with NiS ending in S, Ni at 0.3 Å, NiS at 1.6 Å, Ni at 2.8 Å, which ranks 0.29 J/m² behind: contact potential −3.53 eV and work of separation 1.95 J/m², with a bare work function of 5.53 eV for NiS and La–S nearest across (its joined cell's furthest atom, of La, moved 1.33 Å; less sure, for a rearranged joined cell)"], "bonding": "shortest distance across 2.76 Å (La–S, the film's atom first); contacts within 1.17 times their covalent radii and 0.7 Å of both atoms' shortest: La–S 13.7 per nm² at 2.76–2.94 Å, La–Ni 7.8 per nm² at 3.24–3.38 Å", "structure": {"cell_A": [[2.078, 5.468, 0.0], [-7.274, 5.468, 0.0], [0.0, 0.0, 38.4]], "symbols": "Ni S Ni S S Ni Ni S Ni S S Ni Ni S Ni S S Ni Ni S Ni S S Ni Ni S Ni S S Ni Ni S Ni S S Ni Ni S Ni S S Ni Ni S Ni S S Ni Ni S Ni S S Ni La S La S La S La S La S La S La S La S La S La S La S La S", "substrate_atoms": 54, "positions_from_the_learned_potential_A": [[-5.7, 4.93, 7.65], [-0.98, 6.38, 6.89], [-2.46, 7.23, 8.28], [-5.2, 9.29, 8.6], [-2.59, 6.41, 10.29], [-4.19, 4.75, 10.63], [-4.16, 6.91, 11.86], [-3.71, 9.1, 11.86], [-4.16, 4.75, 13.11], [-2.67, 6.39, 13.45], [-4.74, 9.03, 14.98], [-3.04, 7.53, 15.36], [-5.28, 4.24, 16.49], [-1.68, 6.43, 16.68], [-3.19, 7.52, 17.9], [-4.42, 9.35, 18.3], [-3.16, 6.39, 19.84], [-4.72, 5.12, 18.8], [0.54, 4.93, 7.65], [-4.1, 6.38, 6.89], [-5.58, 7.23, 8.28], [-1.04, 3.82, 8.6], [-5.71, 6.41, 10.29], [-5.23, 10.22, 10.63], [-0.0, 1.44, 11.86], [0.45, 3.63, 11.86], [-5.2, 10.22, 13.11], [-5.79, 6.39, 13.45], [-0.58, 3.57, 14.93], [-6.24, 7.44, 15.38], [1.18, 4.14, 16.62], [-4.84, 6.37, 16.81], [-6.52, 7.37, 17.85], [-0.55, 3.65, 17.98], [-6.28, 7.45, 20.09], [-7.07, 5.51, 19.56], [-2.58, 4.93, 7.65], [0.06, 0.91, 6.89], [-1.42, 1.76, 8.28], [-4.16, 3.82, 8.6], [0.52, 6.41, 10.29], [-1.07, 4.75, 10.63], [-1.04, 6.91, 11.86], [-2.67, 3.63, 11.86], [-1.04, 4.75, 13.11], [0.45, 6.39, 13.45], [-3.69, 3.79, 15.09], [-2.18, 2.04, 15.35], [-1.98, 4.24, 16.46], [-0.67, 0.86, 16.49], [-2.06, 1.97, 17.86], [-3.33, 3.42, 19.19], [0.16, 5.99, 19.83], [-1.63, 4.83, 19.39], [-0.55, 1.24, 31.26], [0.49, 3.97, 31.51], [0.49, 3.97, 28.45], [-0.55, 1.24, 28.44], [-0.55, 1.25, 25.55], [0.5, 3.98, 25.43], [0.51, 4.02, 21.94], [-0.62, 1.28, 22.81], [-2.28, 4.88, 31.26], [-1.24, 7.62, 31.51], [-1.24, 7.62, 28.45], [-2.28, 4.89, 28.44], [-2.28, 4.87, 25.5], [-1.26, 7.61, 25.46], [-1.25, 7.54, 21.75], [-2.26, 4.79, 22.68], [-4.01, 8.53, 31.26], [-5.05, 5.8, 31.51], [-5.05, 5.8, 28.45], [-4.01, 8.53, 28.44], [-4.0, 8.54, 25.5], [-5.04, 5.81, 25.41], [-5.05, 5.84, 21.96], [-3.98, 8.59, 22.64]], "relaxed_positions_A": [[-5.7, 4.93, 7.65], [-0.98, 6.38, 6.89], [-2.46, 7.23, 8.28], [-5.2, 9.29, 8.6], [-2.59, 6.41, 10.29], [-4.19, 4.75, 10.63], [-4.16, 6.91, 11.86], [-3.71, 9.1, 11.86], [-4.16, 4.75, 13.11], [-2.67, 6.39, 13.45], [-4.73, 9.04, 14.96], [-3.04, 7.51, 15.36], [-5.27, 4.23, 16.5], [-1.65, 6.44, 16.68], [-3.24, 7.46, 17.86], [-4.35, 9.34, 18.31], [-3.11, 6.44, 19.83], [-4.62, 5.13, 18.72], [0.54, 4.93, 7.65], [-4.1, 6.38, 6.89], [-5.58, 7.23, 8.28], [-1.04, 3.82, 8.6], [-5.71, 6.41, 10.29], [-5.23, 10.22, 10.63], [-0.0, 1.44, 11.86], [0.45, 3.63, 11.86], [-5.2, 10.22, 13.11], [-5.79, 6.39, 13.45], [-0.58, 3.57, 14.9], [-6.25, 7.48, 15.36], [1.25, 4.18, 16.65], [-4.81, 6.37, 16.7], [-6.4, 7.44, 17.84], [-0.49, 3.69, 17.98], [-6.23, 7.47, 20.09], [-6.99, 5.55, 19.47], [-2.58, 4.93, 7.65], [0.06, 0.91, 6.89], [-1.42, 1.76, 8.28], [-4.16, 3.82, 8.6], [0.52, 6.41, 10.29], [-1.07, 4.75, 10.63], [-1.04, 6.91, 11.86], [-2.67, 3.63, 11.86], [-1.04, 4.75, 13.11], [0.45, 6.39, 13.45], [-3.68, 3.78, 15.08], [-2.15, 2.04, 15.34], [-1.95, 4.25, 16.45], [-0.64, 0.88, 16.53], [-2.03, 2.0, 17.85], [-3.2, 3.5, 19.17], [0.25, 6.1, 19.79], [-1.53, 4.91, 19.4], [-0.49, 1.29, 31.24], [0.54, 4.02, 31.49], [0.55, 4.03, 28.44], [-0.5, 1.29, 28.43], [-0.5, 1.3, 25.53], [0.56, 4.03, 25.4], [0.59, 4.06, 21.89], [-0.55, 1.34, 22.8], [-2.23, 4.94, 31.24], [-1.19, 7.67, 31.49], [-1.18, 7.67, 28.44], [-2.23, 4.94, 28.43], [-2.22, 4.93, 25.49], [-1.19, 7.66, 25.43], [-1.18, 7.59, 21.72], [-2.21, 4.85, 22.66], [-3.96, 8.58, 31.24], [-5.0, 5.85, 31.49], [-5.0, 5.85, 28.44], [-3.96, 8.58, 28.43], [-3.95, 8.6, 25.49], [-4.98, 5.86, 25.38], [-4.98, 5.91, 21.99], [-3.91, 8.65, 22.65]], "largest_force_eV_per_A": 0.02}, "notes_on_the_results": {"warnings": ["The joined cell has rearranged, moving an atom of Ni in NiS by 1.5 Å, and another search could end elsewhere.", "Alone, the slab of NiS has rearranged, moving an atom of Ni by 1.6 Å. Its bare levels are that slab's, and the work is measured against it."]}, "run_times": ["structure search with the learned potential PET-MAD and D3 (78 atoms): 230 s on 16 vCPUs (AMD EPYC).", "r²SCAN+rVV10 relaxation of a slab in our DFT code, 7 runs (24 to 78 atoms): 48 to 499 s each on 16 vCPUs (AMD EPYC, Intel Xeon).", "r²SCAN+rVV10 single point of a slab in our DFT code, 7 runs (24 to 78 atoms): 27 to 111 s each on 16 vCPUs (AMD EPYC)."]}